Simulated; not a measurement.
{"formula": "ScInSe2", "space_group": "R3m", "property": "spin–orbit splittings at the band edges", "method": {"name": "r²SCAN with spin–orbit coupling", "program": "dft", "known_error": "In our tests on 11 semiconductors with no atom heavier than tellurium, r²SCAN's split-off energies were typically 5% under the measured ones (in Carrier and Wei, arXiv:cond-mat/0403409), while its gaps are usually too narrow, and its spin splittings have had only one test against measurement (Sakano et al., arXiv:1205.3005)."}, "notes": ["The bands, and so the gap, were made self-consistent with spin–orbit coupling, with no atom moved.", "Coordinates of k are in the reciprocal axes of the conventional cell."], "caution": "Some of these results are doubtful; see the notes after them.", "structure": {"cell": {"a": 3.869, "c": 23.193}, "sites": [["Sc", "3a", 0, 0, 0], ["In", "3a", 0, 0, 0.168], ["Se", "3a", 0, 0, 0.3999], ["Se", "3a", 0, 0, 0.6007]], "relaxed_in": "r²SCAN+rVV10", "starting_structure": "a calculated one from the Alexandria database"}, "values": {"r²SCAN_gap_without_the_coupling_eV": 0.09, "r²SCAN_gap_with_the_coupling_eV": 0.06, "valence_top_at": "zone-boundary point k = (0, 0, 1.5)", "conduction_bottom_at": "zone-boundary point k = (0, 0.5, 1)", "valence_spin_splitting_meV": 0, "valence_spin_splitting_coefficient_α_eV_Å": "under 0.05", "conduction_spin_splitting_meV": 0, "conduction_spin_splitting_coefficient_α_eV_Å": 0.07}, "ground_state": {"method": "r²SCAN+rVV10", "program": "dft", "energy_above_hull_meV_per_atom": 45, "magnetic_order": "none"}, "notes_on_the_results": {"notes": ["r²SCAN's gap with the coupling, 0.06 eV, is well under HSE06's with spin–orbit coupling, 0.37, which can make the spin splittings many times too large.", "Without the coupling, neither edge is a threefold level that lies clear of the other bands, so no split-off energy is given.", "Spins at the valence edge: the band's two branches lie within 1 meV of each other. Near the zone-boundary point k = (0, 0, 1.5) they have no splitting that is linear in k, or one with a coefficient under 0.05 eV Å.", "Spins at the conduction edge: the band's two branches lie within 1 meV of each other. Near the zone-boundary point k = (0, 0.5, 1) they part by 2αk, with a linear coefficient α of 0.07 eV Å roughly across [2 3 1] and next to nothing along it. The spins mix Rashba's pattern with Dresselhaus's. Their component along any one axis makes up at most 67% of their squared length, with each direction of k weighted by its splitting squared. The points that are equivalent to it, or nearly, have other axes, and over them all the share is 37%.", "The remaining notes are on the crystal's structure and ground state.", "Another structure of this formula, one built by analogy with a form of TlScSe₂, in space group R-3m, lies 10 meV per atom below the crystal.", "In r²SCAN+rVV10, a gap as narrow as this crystal's is often half the real one, or less."]}, "run_times": {"this_property": ["r²SCAN single point, 3 runs (4 atoms): from 5 s (100 k-points) to 23 s (2,646 k-points) on 4 vCPUs (AMD EPYC), summing to 34 s.", "r²SCAN single point with band energies, 3 runs (4 atoms, 256 k-points): from 6 s (bands at 19 k-points) to 16 s (bands at 151 k-points) on 4 vCPUs, summing to 31 s.", "r²SCAN+SOC single point with band energies (4 atoms, 196 k-points, with a search for the band edges): 21 s on 16 vCPUs (AMD EPYC).", "Together these used 9.9 vCPU-minutes."]}}